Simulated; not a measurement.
{"formula": "CuCdCl4·4H2O", "space_group": "P-1", "property": "a calculation that gave no result", "of": {"calculation": "magnetocrystalline anisotropy", "settings": {"functional": "r2SCAN", "self-consistent": false}}, "method": {"name": "magnetocrystalline anisotropy, for the crystal as relaxed in r²SCAN+U+rVV10 (U = 3 eV on Cu)", "program": "dft"}, "notes": ["The remaining notes are on the crystal's structure and ground state.", "In our tests on ten oxides and oxychlorides of divalent Cu, the gap in r²SCAN with a U missed measured ones by 0.4 eV on average, and was from 1.0 too narrow to 0.4 too wide.", "r²SCAN+U+rVV10 can choose the wrong magnetic order, or give one to a crystal that really has none."], "caution": "The crystal's structure or ground state is in some doubt; see the notes after the results.", "structure": {"cell": {"a": 3.854, "b": 6.957, "c": 8.572, "alpha": 88.07, "beta": 83.41, "gamma": 74.74}, "sites": [["Cu", "1a", 0, 0, 0], ["Cd", "1f", 0.5, 0, 0.5], ["O", "2i", 0.1294, 0.7186, 0.9548], ["O", "2i", 0.2676, 0.4943, 0.2092], ["H", "2i", 0.1091, 0.4101, 0.245], ["H", "2i", 0.1539, 0.64, 0.0538], ["H", "2i", 0.3546, 0.6635, 0.8853], ["H", "2i", 0.278, 0.5692, 0.302], ["Cl", "2i", 0.1276, 0.7371, 0.5304], ["Cl", "2i", 0.4378, 0.0601, 0.8066]], "relaxed_in": "r²SCAN+U+rVV10 (U = 3 eV on Cu)", "starting_structure": "a measured one from the Crystallography Open Database"}, "ground_state": {"method": "r²SCAN+U+rVV10", "program": "dft", "energy_above_hull_meV_per_atom": 0, "magnetic_order": "ferromagnetic", "kind_of_order_is_decided_in_this_method": false}, "notes_on_the_results": {"notes": ["The anisotropy is not settled, since second variation couldn't be solved, and self-consistent runs alone aren't made for an order of so low a symmetry. The finest k-mesh has 48 points, with a smearing of 0.05 eV.", "The remaining notes are on the crystal's structure and ground state.", "The magnetic order is undecided, since the lowest states are too close to rank with confidence.", "The gap depends on the order: in r²SCAN+U+rVV10 and on the same k-points, another state, with opposed spins and no net moment, has a gap that is 0.07 eV wider."]}, "run_times": {"this_calculation": ["r²SCAN single point with force-theorem magnetic anisotropy, stopped by an error (18 atoms, 48 k-points, spin-polarised): 28 s on 16 vCPUs (AMD EPYC).", "r²SCAN single point (18 atoms, 48 k-points, spin-polarised): 15 s on 16 vCPUs (AMD EPYC).", "pymatgen, Ewald sums of magnetic dipoles: 1 s on 4 vCPUs (Intel Xeon).", "Together these used 12 vCPU-minutes."]}}